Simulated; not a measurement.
{"formula": "C6H18MgN4O12S2", "space_group": "P-1", "property": "effective masses", "method": {"name": "r²SCAN+rVV10 without spin–orbit coupling or phonons, as the bare bands' conductivity masses, averaged over each edge's carriers at 300 K", "program": "The DFT code and BoltzTraP2 26.3.1"}, "notes": ["A carrier's mass is the harmonic mean over directions.", "The distance to the next band is the least at one k-point, among the states within 0.1 eV of the edge.", "A density-of-states mass gives the effective density of states at 300 K, and can lie under the conductivity mass where a band isn't parabolic.", "Values are capped at 50 mₑ. A heavier mass is only rough, and the interpolation's noise can make it far too light.", "Coordinates of k are in the reciprocal axes of the conventional cell.", "The remaining notes are on the crystal's structure and ground state.", "In a crystal of molecules, the gap in r²SCAN+rVV10 was typically 35 to 45% narrower than by G₀W₀ in our tests."], "values": {"electron_mass_mₑ": 7.5, "electron_masses_by_direction_mₑ": {"at 8° from c": 3.8, "at 12° from the normal to the bc plane": 7.7, "at 2° from the normal to the ac plane": "over 50"}, "electron_density_of_states_mass_mₑ": 8.2, "effective_density_of_conduction_states_at_300_K_per_cm3": 5.9e+20, "conduction_bottom_at": "Γ", "distance_to_the_next_conduction_band_eV": 0.2, "hole_mass_mₑ": 23, "hole_masses_by_direction_mₑ": {"at 6° from [101]": 12, "at 5° from [10−1]": 22, "normal to the ac plane": "over 50"}, "hole_density_of_states_mass_mₑ": 14, "effective_density_of_valence_states_at_300_K_per_cm3": 1.3e+21, "valence_top_at": "zone-boundary point k = (0, 0.5, 0.5)", "distance_to_the_next_valence_band_eV": 0.27}, "structure": {"cell": {"a": 6.934, "b": 7.622, "c": 8.419, "alpha": 73.9, "beta": 74.73, "gamma": 75.29}, "sites": [["N", "2i", 0.2762, 0.5583, 0.6411], ["N", "2i", 0.3397, 0.4111, 0.7596], ["H", "2i", -0.0032, 0.6961, 0.9101], ["H", "2i", 0.0044, 0.8538, 0.3343], ["H", "2i", 0.1178, 0.6195, 0.0529], ["H", "2i", 0.1838, 0.9651, 0.2583], ["H", "2i", 0.1507, 0.5635, 0.5976], ["H", "2i", 0.2931, 0.1877, 0.8388], ["H", "2i", 0.4031, 0.9841, 0.8268], ["H", "2i", 0.3596, 0.8176, 0.5052], ["H", "2i", 0.4172, 0.6509, 0.1175], ["Mg", "1a", 0, 0, 0], ["C", "2i", 0.3899, 0.6888, 0.597], ["C", "2i", 0.4599, 0.3791, 0.3084], ["C", "2i", 0.4986, 0.5525, 0.2086], ["O", "2i", 0.0821, 0.7308, 0.9675], ["O", "2i", 0.0895, 0.9092, 0.2295], ["O", "2i", 0.1124, 0.2953, 0.4795], ["O", "2i", 0.1709, 0.3819, 0.1732], ["O", "2i", 0.2838, 0.055, 0.8875], ["O", "2i", 0.3443, 0.0813, 0.3148], ["S", "2i", 0.2584, 0.2772, 0.3207]], "relaxed_in": "r²SCAN+rVV10", "starting_structure": "a measured one from the Crystallography Open Database"}, "ground_state": {"method": "r²SCAN+rVV10", "program": "dft", "energy_above_hull_meV_per_atom": 163, "magnetic_order": "none"}, "notes_on_the_results": {"notes": ["Electrons, whose edge lies at Γ: 3.80 mₑ at 8° from c, 7.67 at 12° from the normal to the bc plane and 150 at 2° from the normal to the ac plane, with a harmonic mean of 7.50. Their density-of-states mass, with all bands and valleys, is 8.25 mₑ. At the edge's own wavevector, the next band lies 0.42 eV higher. Among the states within 0.1 eV of the edge, that vertical distance falls to about 0.20 eV.", "Holes, whose edge lies at the zone-boundary point k = (0, 0.5, 0.5): 12.1 mₑ at 6° from [101], 21.9 at 5° from [10−1] and 1500 normal to the ac plane, with a harmonic mean of 23.3. Their density-of-states mass, with all bands and valleys, is 14.0 mₑ. At the edge's own wavevector, the next band lies 0.37 eV lower. Among the states within 0.1 eV of the edge, that vertical distance falls to about 0.27 eV.", "The remaining notes are on the crystal's structure and ground state.", "Its volume ends 5% smaller than in the measured structure from which it began. The calculation leaves out thermal and zero-point expansion."], "on_the_method": {"known_error": "We have no test on crystals of molecules or on bands as narrow as its electrons' and holes', whose masses depend strongly on the functional, and whose real carriers often hop as small polarons."}}, "run_times": {"this_property": ["r²SCAN+rVV10 single point with band energies, 4 runs (43 atoms, 24 k-points): from 9 s (bands at 76 k-points) to 48 s (bands at 320 k-points) on 16 vCPUs, summing to 2.0 min.", "BoltzTraP2, band interpolation and Boltzmann transport (43 atoms, 5 bands, 344 irreducible k-points): 3 s on 4 vCPUs (AMD EPYC).", "Together these used 32 vCPU-minutes."]}}